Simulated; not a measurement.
{"reaction": "[Au(H₂O)₄]³⁺ + C₃H₃N₂⁻ ⇌ [Au(C₃H₄N₂)(OH)(H₂O)₂]²⁺ + H₂O", "what": "Binding of C₃H₃N₂⁻, to give Au(III) with 1 × pyrazole, at a net charge of +2", "ligand": {"name": "pyrazole", "as_a_neutral_molecule": "C₃H₄N₂", "SMILES_without_its_movable_protons,_and_with_its_donors_numbered": "c1cc[n-:1][n:2]1"}, "about": "An equilibrium in water at 25 °C and infinite dilution, of the sort that decides what wet etches, cleans and polishes dissolve and keep in solution. A complex here has one central atom, and is given in its lowest form found, with whatever number of bound waters that has. Ions and ligands are crossed to fill series, so many of these species would really precipitate, polymerise or react further, or form too slowly to be seen, and none of that is considered.", "series": ["Binding of C₃H₃N₂⁻, to give M(III) with 1 × pyrazole, at a net charge of +2", "Binding of L, with a charge of −1, to give Au(III) with 1 × L, at a net charge of +2", "Binding of C₃H₃N₂⁻, to give Au(III) with n × pyrazole, at a net charge of +3 − n"], "method": {"solvent": "There are two models of the water, both inside a continuum. The fuller one gives each solute 12 explicit outer waters, beyond any that are bound to its centre. The other has no outer waters. The continuum has no hydrogen bonds, and hydrates small or highly charged ions too weakly, so without outer waters a reaction that neutralises charge is often too favourable by many powers of ten.", "structures": "The learned potential OrbMol-v2, with a cheap continuum and corrections from DFT, searched the number of bound waters, the donors, the protons' places, the shape and the conformation. The lowest forms were then relaxed in B3LYP-D4 by PySCF, in C-PCM water with SMD's radii, with def2-SVP on H to F, def2-TZVP on heavier atoms (less the main groups' f functions), and diffuse functions on N, chalcogens and halogens. They were ranked by their free energy in ωB97M-V, the main method, less 8 kJ/mol for each bound water, which is our estimate of its gain from outer waters. The lowest was given outer waters, as were any close second and any likely form with one or two more bound waters, which may last only among outer ones. The lowest of those was then taken, by that method and the potential's vibrations, or by DFT's own where those were in doubt. It's used in every method. The model with no outer waters uses the form from which that cluster was begun, which needn't be its own lowest. Except under its clusters, a species is described below as it is with no outer waters.", "outer_waters": "The learned potential searched about 250 arrangements of the outer waters on that form, and B3LYP-D4 relaxed the whole of the likeliest cluster in which the solute keeps its protons and ligands. Its vibrations are from one-sided differences of DFT's forces, less the potential's estimate of their anharmonic error. A solute X has the chemical potential of X(H₂O)₁₂, less that of (H₂O)₁₂ at a twelfth of the liquid's concentration. One minimum so stands for the liquid's many arrangements. Bound waters may come off as it relaxes, which leaves more than 12 outer ones, and those further ones are subtracted at water's own chemical potential. The solute's conformation isn't searched again among the waters, so it may keep an inner hydrogen bond that they would really open. A free ligand, or an ion with only water's ligands, usually has the mean of two or three independent searches. Any CCSD(T) value with outer waters is ωB97M-V's, plus what CCSD(T) changes in the reaction without them, in which each proton is for this counted as H₃O⁺ less H₂O. There is none if a species has another form among the waters.", "free_energies": "All methods share the terms for nuclear motion: a rigid rotor with B3LYP-D4's unscaled harmonic vibrations, from differences of its forces, with Grimme's free-rotor entropy for modes under about 100 cm⁻¹. Small imaginary wavenumbers, which waters' nearly free turns often give, count as real. The terms include the spin's multiplicity and the symmetry number, which for a complex and its clusters is that of its donors on the nearest ideal polyhedron, halved if it's chiral and its ligand isn't. A linear complex has the whole molecule's, if that is larger. Other forms, conformers and orbital degeneracy aren't counted. Solutes are at 1 mol/L, and water is the pure liquid.", "energies": "Final energies are single points by PySCF, in the def2-TZVPD basis with density fitting, in SMD's continuum of water at 25 °C, with SMD18's radii for Br and I and at least 2 Å for each metal. Elements past Kr have def2's scalar-relativistic core potentials, and there is no other relativity, no spin–orbit coupling and no counterpoise correction. The second continuum is C-PCM, with 1.2 times the van der Waals radii (1.32 Å for H, and at least 2.4 Å for metals) and no surface tensions. The values in a vacuum are on the same structures. There most ions with two or more negative charges don't bind their last electrons, which only the basis holds in. CCSD(T) is a composite estimate of its basis limit in a vacuum, with ωB97M-V's solvation energy added: Hartree–Fock in quadruple zeta, MP2's correlation extrapolated from triple and quadruple zeta (both by PySCF), and Psi4's DLPNO-CCSD(T) less its local MP2 in triple zeta, with its normal cut-offs, but for a tight one on pairs and looser ones on triples. The bases are jun-cc-pV(n+d)Z for H, B to F and Al to Cl, cc-pwCVnZ for the d block, and aug-cc-pwCVnZ less its highest diffuse shell for the heavier p block, with core potentials from Cu on. The d block's outer cores and the heavier p block's d shells are correlated, and other cores are frozen. On 14 small reactions of ours, the local approximation was 0.014 eV (0.6% of their mean size) from canonical CCSD(T) on average, and at most 0.04 eV (3%), and bound every complex a little too weakly.", "water": "With outer waters, a water molecule's chemical potential is the step from (H₂O)₁₂ to (H₂O)₁₃, by the means of about 16 searches of each. Without them, it's that of one molecule in the continuum, at 55.34 mol/L.", "properties": "Charges, spins and Wiberg's bond orders are of ωB97M-V's orbitals in SMD, in intrinsic atomic orbitals that are built on the free atoms' Hartree–Fock orbitals. The frontier levels are that calculation's too, where the lowest empty one is often a diffuse state, and the dipole is about the centre of mass.", "tests": "Of 464 species that were searched again with twice the starts, 13 came out over 14 kJ/mol lower with outer waters, which is 2.5 powers of ten in a constant, and 13 as much higher. The largest fall was 25 kJ/mol. Of 925 searches of outer waters on ions that had several, 1 ended over 25 kJ/mol above their middle one, or the lower of two. Such a stray is left out, but wouldn't be noticed in a complex with a ligand, which nearly always has only one. In 189 reactions with no outer waters, ωB97M-V/def2-QZVPPD was 2.9 kJ/mol from the main method on average (4.2% of their free energies' mean size). In 189 reactions with no outer waters, ωB97M-V by Psi4 was 0.9 kJ/mol from the main method on average (1.3% of their free energies' mean size).", "runs": "The runs below include those on rival forms, whose warnings needn't apply to the forms that are used."}, "results": [{"model": "with 12 outer waters", "equation": "[Au(H₂O)₄]³⁺ + C₃H₃N₂⁻ ⇌ [Au(C₃H₄N₂)(OH)(H₂O)₂]²⁺ + H₂O", "known_error": "Against 553 binding constants that were measured, or follow from measured constants, ωB97M-V's values with 12 outer waters were 2.5 powers of ten off on average (50% of their mean size), with a mean error of +1.8. The other methods' average misses were: PBE0-D3(BJ) 3.3, r²SCAN-D4 2.9, CCSD(T) 2.5 (on 131). Between like-charged cases that differ only in the ion or the ligand, the 2741 changes were off by 67% of their measured mean size, and 92% of the 1754 of a power of ten or more had the right sign. Within one oxidation state, the 2708 changes were off by 67% of their measured mean size, and 92% of the 1736 of a power of ten or more had the right sign. The check of ωB97M-V, whose marks were 2 powers of ten, 50% and 85%, was missed. For the 270 with a ligand that we class, like this one, as binding by one donor, the mean error was +0.3, with a standard deviation of 1.9. For the 51 with this case's charges, the mean error was +0.3, with a standard deviation of 2.1. Too few have this ion or this ligand to give an error for those.", "scatter": "Independent searches of one solute's outer waters scatter by about 6 kJ/mol, which here is a standard deviation of about 1.3 in the value.", "log₁₀ K of binding": {"ωB97M-V": 27.2, "PBE0-D3(BJ)": 25.5, "r²SCAN-D4": 24.0, "CCSD(T)": 29.7}, "agreement": "The 4 methods agree in sign, and span 5.7, or 21% of ωB97M-V's value. They share the structures and the model of the water, whose errors aren't in that spread."}, {"model": "with no outer waters", "equation": "[Au(H₂O)₄]³⁺ + C₃H₃N₂⁻ ⇌ [Au(C₃H₄N₂)(OH)(H₂O)₂]²⁺ + H₂O", "known_error": "Against 553 binding constants that were measured, or follow from measured constants, ωB97M-V's values with no outer waters were 9.3 powers of ten off on average (185% of their mean size), with a mean error of +9.3. The other methods' average misses were: PBE0-D3(BJ) 10.0, r²SCAN-D4 10.1, LC-ωPBE-D3(BJ) 10.4, CCSD(T) 9.1 (on 188). Between like-charged cases that differ only in the ion or the ligand, the 2741 changes were off by 121% of their measured mean size, and 93% of the 1754 of a power of ten or more had the right sign. Within one oxidation state, the 2708 changes were off by 120% of their measured mean size, and 93% of the 1736 of a power of ten or more had the right sign. The check of ωB97M-V, whose marks were 2 powers of ten, 50% and 85%, was missed. For the 270 with a ligand that we class, like this one, as binding by one donor, the mean error was +6.9, with a standard deviation of 5.1. For the 51 with this case's charges, the mean error was +10.5, with a standard deviation of 5.4. Too few have this ion or this ligand to give an error for those.", "log₁₀ K of binding": {"ωB97M-V": 52.0, "PBE0-D3(BJ)": 54.1, "r²SCAN-D4": 53.4, "LC-ωPBE-D3(BJ)": 54.4, "CCSD(T)": 54.5}, "agreement": "The 5 methods agree in sign, and span 2.5, or 5% of ωB97M-V's value. They share the structures and the model of the water, whose errors aren't in that spread.", "in_another_continuum": {"ωB97M-V in C-PCM": 68.2}}], "free_energy's_parts_kJ_per_mol": {"ωB97M-V energy in a vacuum": -1816.9, "ωB97M-V SMD solvation": 1510.7, "B3LYP-D4 nuclear motion, with spin and symmetry": 9.4, "total with no outer waters": -296.9, "ωB97M-V change to the model with outer waters": 141.4, "total with 12 outer waters": -155.5}, "species": [{"species": "[Au(H₂O)₄]³⁺", "spin": "singlet", "spins_tried": ["singlet"], "coordination_number": 4, "shape": "square planar", "bonds_to_the_centre": [{"donor": "H₂O", "B3LYP-D4_lengths_Å": [2.005, 2.006, 2.009, 2.01], "ωB97M-V_bond_orders": [0.42, 0.42, 0.41, 0.41]}], "ωB97M-V_charges_e": {"Au": 1.64, "H₂O, on average": 0.34}, "most_positive_proton": {"on": "O", "ωB97M-V_charge_e": 0.486, "B3LYP-D4_bond_length_Å": 0.983}, "ωB97M-V_levels_eV": {"highest filled": -14.018, "lowest empty": -3.319}, "ωB97M-V_dipole_D": 3.9, "ωB97M-V_SMD_solvation_energy_kJ_per_mol": -2178.4, "CCSD_T1_diagnostic": 0.0157, "B3LYP-D4_zero_point_energy_kJ_per_mol": 276.8, "B3LYP-D4_symmetric_stretch_of_the_bonds_to_the_centre_cm⁻¹": 516, "symmetry_number": 8, "searched": {"relaxations by the learned potential": 264, "constitutions ranked by DFT": 4, "forms that DFT began to relax": 7}, "its_clusters_with_outer_waters": [{"hydrogen_bonds_given_to_the_outer_waters": 8, "hydrogen_bonds_taken_from_them": 1, "ωB97M-V_charge_on_them_e": 1.13, "B3LYP-D4_bonds_to_the_centre_Å": {"H₂O": [1.992, 2.002, 2.002, 2.007]}, "ωB97M-V_chemical_potential_less_that_with_no_outer_waters_kJ_per_mol": -177.4}, {"hydrogen_bonds_given_to_the_outer_waters": 8, "hydrogen_bonds_taken_from_them": 0, "ωB97M-V_charge_on_them_e": 1.13, "B3LYP-D4_bonds_to_the_centre_Å": {"H₂O": [1.994, 1.999, 1.999, 2.001]}, "ωB97M-V_chemical_potential_less_that_with_no_outer_waters_kJ_per_mol": -181.1}, {"hydrogen_bonds_given_to_the_outer_waters": 8, "hydrogen_bonds_taken_from_them": 1, "ωB97M-V_charge_on_them_e": 1.11, "B3LYP-D4_bonds_to_the_centre_Å": {"H₂O": [1.993, 2.0, 2.009, 2.01]}, "ωB97M-V_chemical_potential_less_that_with_no_outer_waters_kJ_per_mol": -176.1}]}, {"species": "C₃H₃N₂⁻", "spin": "singlet", "ωB97M-V_most_negative_donor's_charge_e": -0.42, "ωB97M-V_levels_eV": {"highest filled": -8.296, "lowest empty": 1.529}, "ωB97M-V_dipole_D": 5.04, "ωB97M-V_SMD_solvation_energy_kJ_per_mol": -266.8, "CCSD_T1_diagnostic": 0.0121, "B3LYP-D4_zero_point_energy_kJ_per_mol": 150.2, "symmetry_number": 2, "searched": {"relaxations by the learned potential": 132, "constitutions ranked by DFT": 1, "forms that DFT began to relax": 1}, "its_clusters_with_outer_waters": [{"hydrogen_bonds_given_to_the_outer_waters": 0, "hydrogen_bonds_taken_from_them": 4, "ωB97M-V_charge_on_them_e": -0.35, "ωB97M-V_chemical_potential_less_that_with_no_outer_waters_kJ_per_mol": -16.6}, {"hydrogen_bonds_given_to_the_outer_waters": 0, "hydrogen_bonds_taken_from_them": 4, "ωB97M-V_charge_on_them_e": -0.35, "ωB97M-V_chemical_potential_less_that_with_no_outer_waters_kJ_per_mol": -19.3}, {"hydrogen_bonds_given_to_the_outer_waters": 0, "hydrogen_bonds_taken_from_them": 4, "ωB97M-V_charge_on_them_e": -0.35, "ωB97M-V_chemical_potential_less_that_with_no_outer_waters_kJ_per_mol": -20.1}]}, {"species": "[Au(C₃H₄N₂)(OH)(H₂O)₂]²⁺", "spin": "singlet", "spins_tried": ["singlet"], "coordination_number": 4, "shape": "square planar", "opposite_each_other": ["H₂O and OH", "H₂O and ring N of C₃H₄N₂"], "bonds_to_the_centre": [{"donor": "ring N of C₃H₄N₂", "B3LYP-D4_lengths_Å": [1.99], "ωB97M-V_bond_orders": [0.5]}, {"donor": "OH", "B3LYP-D4_lengths_Å": [1.948], "ωB97M-V_bond_orders": [0.61]}, {"donor": "H₂O", "B3LYP-D4_lengths_Å": [2.047, 2.078], "ωB97M-V_bond_orders": [0.31, 0.28]}], "ωB97M-V_charges_e": {"Au": 1.5, "C₃H₄N₂": 0.4, "OH": -0.4, "H₂O, on average": 0.25}, "the_ligands'_movable_protons_are_on": {"ring N": 1}, "most_positive_proton": {"on": "O", "ωB97M-V_charge_e": 0.471, "B3LYP-D4_bond_length_Å": 0.979}, "ωB97M-V_levels_eV": {"highest filled": -10.406, "lowest empty": -1.81}, "ωB97M-V_dipole_D": 7.03, "ωB97M-V_SMD_solvation_energy_kJ_per_mol": -903.8, "CCSD_T1_diagnostic": 0.016, "B3LYP-D4_zero_point_energy_kJ_per_mol": 365.7, "symmetry_number": 1, "searched": {"relaxations by the learned potential": 176, "constitutions ranked by DFT": 5, "forms that DFT began to relax": 9}, "B3LYP-D4_harmonic_wavenumbers_cm⁻¹": "50 80 100 125 150 177 194 206 212 265 293 300 460 479 594 610 612 679 698 707 779 889 903 906 915 949 964 1062 1077 1085 1130 1230 1294 1408 1449 1535 1553 1594 1608 3272 3282 3292 3499 3645 3664 3714 3718 3734", "B3LYP-D4_atoms_Å": "Au 0.000 0.000 0.000; C -2.997 0.267 2.781; C -3.288 1.471 2.141; C -2.347 1.589 1.114; N -1.544 0.509 1.147; N -1.946 -0.283 2.157; H -3.459 -0.233 3.630; H -4.078 2.176 2.386; H -2.203 2.371 0.372; O 0.212 -1.569 1.136; O -0.184 1.747 -1.109; O 1.619 -0.528 -1.137; H 0.101 -2.346 0.557; H -1.440 -1.156 2.332; H -0.881 1.686 -1.792; H 0.643 1.971 -1.581; H 2.167 -1.205 -0.692; H 1.363 -0.905 -2.004", "its_clusters_with_outer_waters": [{"hydrogen_bonds_given_to_the_outer_waters": 6, "hydrogen_bonds_taken_from_them": 1, "ωB97M-V_charge_on_them_e": 0.56, "B3LYP-D4_bonds_to_the_centre_Å": {"ring N of C₃H₄N₂": [2.001], "OH": [1.951], "H₂O": [2.021, 2.039]}, "ωB97M-V_chemical_potential_less_that_with_no_outer_waters_kJ_per_mol": -64.5}], "the_first_cluster's_B3LYP-D4_atoms_Å": "Au 0.000 0.000 0.000; C -2.106 -0.053 3.543; C -2.150 1.328 3.348; C -1.476 1.550 2.144; N -1.058 0.367 1.658; N -1.440 -0.598 2.514; H -2.501 -0.683 4.337; H -2.609 2.074 3.991; H -1.268 2.471 1.607; O 0.466 -1.737 0.756; O -0.489 1.848 -0.710; O 1.073 -0.361 -1.674; H 0.279 -2.443 0.083; H -1.254 -1.618 2.357; H -1.281 1.736 -1.348; H 0.307 2.262 -1.205; H 1.993 -0.707 -1.421; H 0.603 -1.071 -2.240; O -0.249 -2.154 -2.943; H 0.001 -2.443 -3.834; H -0.140 -2.933 -2.330; O -1.427 -3.364 2.469; H -1.841 -3.477 1.589; H -0.532 -3.760 2.404; O 1.040 -6.015 0.173; H 1.926 -6.232 -0.153; H 1.185 -5.556 1.036; O -2.720 -3.371 -0.061; H -3.458 -3.965 -0.263; H -2.808 -2.614 -0.688; O 1.221 -4.468 2.434; H 1.494 -4.863 3.277; H 1.908 -3.797 2.222; O 3.451 -1.057 -0.878; H 3.409 -1.608 -0.057; H 4.067 -1.498 -1.484; O 2.902 -2.369 1.479; H 1.990 -2.014 1.269; H 3.230 -1.834 2.217; O -2.563 1.402 -2.162; H -2.652 0.415 -2.137; H -2.472 1.629 -3.101; O 1.600 2.909 -1.769; H 2.347 2.462 -1.287; H 1.724 2.684 -2.704; O -0.148 -3.815 -0.912; H -1.086 -3.869 -0.614; H 0.297 -4.647 -0.616; O -2.726 -1.340 -2.011; H -1.898 -1.633 -2.463; H -3.444 -1.604 -2.608; O 3.502 1.674 -0.290; H 3.597 0.719 -0.503; H 4.397 2.040 -0.347"}], "run_times": ["a search by a learned potential (OrbMol-v2, with a cheap continuum), with single points by B3LYP-D4 in C-PCM water in PySCF, 3 runs (3 to 13 atoms): 18 to 87 s each on 8 vCPUs (AMD EPYC, Intel Xeon).", "relaxation of the likeliest forms by B3LYP-D4 in C-PCM water, in PySCF, 3 runs (3 to 13 atoms): 17 to 356 s each on 4 vCPUs (AMD EPYC).", "a search by a learned potential (OrbMol-v2, with a cheap continuum), with single points and forces by B3LYP-D4 in C-PCM water in PySCF, 2 runs (16 to 18 atoms): 75 to 368 s each on 8 vCPUs (AMD EPYC, Intel Xeon).", "relaxation of the likeliest forms by B3LYP-D4 in C-PCM water, in PySCF, 2 runs (16 to 18 atoms): 182 to 691 s each on 8 vCPUs (AMD EPYC, Intel Xeon).", "vibrations by B3LYP-D4 in C-PCM water, in PySCF, 3 runs (3 to 13 atoms): 5 to 308 s each on 4 vCPUs (AMD EPYC).", "def2-TZVPD single points in PySCF, in four functionals in SMD water, and in ωB97M-V also in C-PCM and a vacuum, 9 runs (3 to 18 atoms): 11 to 569 s each on 4 vCPUs (AMD EPYC, Intel Xeon).", "a search of outer waters by a learned potential (OrbMol-v2, with a cheap continuum), 7 runs (44 to 54 atoms): 581 to 1,053 s each on 32 vCPUs (AMD EPYC, Intel Xeon).", "relaxation with outer waters by B3LYP-D4 in C-PCM water, in PySCF, 7 runs (44 to 54 atoms): 412 to 935 s each on 16 vCPUs (AMD EPYC).", "vibrations with outer waters by B3LYP-D4 in C-PCM water, in PySCF, 11 runs (44 to 54 atoms): 932 to 2,678 s each on 32 vCPUs (AMD EPYC, Intel Xeon).", "def2-TZVPD single points in PySCF, in three functionals in SMD water, 7 runs (44 to 54 atoms): 518 to 1,712 s each on 16 vCPUs (AMD EPYC).", "vibrations by B3LYP-D4 in C-PCM water, in PySCF (18 atoms): 282 s on 16 vCPUs (AMD EPYC)."]}